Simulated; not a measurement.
{"material": "amorphous Zr₀.₈Nb₀.₂O₂.₁ on 4H-SiC", "family": "amorphous insulators on GaN and silicon carbide", "design": {"channel": "4H-SiC", "host": "Zr", "guest": "Nb", "share": 0.2, "nitrogen": 0}, "what": "one cell of amorphous Zr₀.₈Nb₀.₂O₂.₁", "formula": "Nb6Zr24O63", "method": "Quenched from the melt with the learned potential PET-MAD, which also gave the vibrations, and relaxed with its cell in r²SCAN (our DFT code). The gap with vibrations is from one snapshot, so its difference from the gap at rest is noisy. A gap is at Γ. It passes over one filled level for every 20 anions, and up to as many empty ones that are spread over fewer than ten atoms. The optical permittivity is from r²SCAN in VASP.", "check_against_measurements": {"summary": "Barriers for holes were compared with 18 photoemission values from three groups, mostly of simple oxides on GaN. A change of insulator within one group's values was 0.63 eV off, against 1.03 eV for predicting no change, but among the metal oxides alone it was hardly better than predicting no change. Barriers for electrons failed the same check (1.6 eV off, no better than no change), and oxynitrides, the interface's own dipole and the other properties are unchecked.", "properties": {"barrier for holes": {"bar": "missed, with an error in a change of 0.63 eV, where 0.5 was allowed and predicting no change gives 1.03", "least_change_taken_as_resolved": "0.65 eV"}}, "failed": {"barrier for electrons": "an error in a change of 1.63 eV, against a bar of 0.50 and 1.60 for predicting no change"}}, "known_limit": "Against 12 measured cases on GaN and SiC, ten of this method's conduction edges were within about 0.8 eV, as often high as low. MgO's was about 3 eV too low, and that of an oxide of Al and Ti 1.5 eV too high. So a change in the barrier for electrons between insulators was no better than predicting none.", "caveats": ["By our own rule, a cell is partly crystallised if its cations' strongest Bragg peak is over half a perfect crystal's. Glassy ones have 0.15 to 0.4 of it, and some lie between.", "The hybrid's gaps of these glasses can miss those of real films by about 2 eV either way. Silica's is 9.9 eV against a measured 8.9 (Afanas'ev and Stesmans, 2000), and MgO's barriers on GaN are 2.3 eV for holes and 0.1 for electrons, against a measured 1.2 and 2.8 (Supardan and colleagues, 2019)."], "quench_ps": 13.8, "partly_crystallised": false, "density_g_cm3": 4.685, "optical_permittivity_zz": 4.221, "gap_ev": {"r2scan": 4.029, "hse06": 5.116, "dielectric_dependent_pbe0": 5.763, "dielectric_dependent_pbe0_with_vibrations": 5.489}, "cations": {"Nb": {"anions_around": 5.667, "median_bond_angstrom": 1.979}, "Zr": {"anions_around": 6.25, "median_bond_angstrom": 2.12}}, "largest_force_left_ev_angstrom": 0.049, "structure_from_learned_potential": {"lattice_angstrom": [[11.002, 0.0, 0.0], [0.0, 11.002, 0.0], [0.0, 0.0, 11.002]], "sites_fractional": [["O", 0.294, 0.8747, 0.4985], ["Nb", 0.0068, 0.8712, 0.1566], ["O", 0.6601, 0.4248, 0.0026], ["O", 0.113, 0.9109, 0.2833], ["O", 0.7941, 0.1447, 0.8898], ["O", 0.9481, 0.0009, 0.4435], ["O", 0.9475, 0.5466, 0.3532], ["O", 0.9078, 0.5855, 0.8187], ["Zr", 0.917, 0.4515, 0.6572], ["Zr", 0.4027, 0.2389, 0.7235], ["Zr", 0.5279, 0.5459, 0.9087], ["Zr", 0.8619, 0.7, 0.4076], ["O", 0.5944, 0.5944, 0.5143], ["O", 0.9879, 0.3267, 0.7545], ["O", 0.833, 0.6351, 0.5941], ["Zr", 0.8584, 0.3686, 0.3724], ["Zr", 0.0872, 0.39, 0.1132], ["Nb", 0.1297, 0.4828, 0.3966], ["O", 0.5435, 0.5349, 0.1565], ["O", 0.7417, 0.3799, 0.7498], ["O", 0.3761, 0.0161, 0.7087], ["O", 0.7173, 0.64, 0.2836], ["O", 0.5126, 0.3771, 0.8232], ["Nb", 0.6265, 0.451, 0.6377], ["O", 0.441, 0.2243, 0.2242], ["Zr", 0.6739, 0.7542, 0.6456], ["Zr", 0.6635, 0.2647, 0.8943], ["Zr", 0.736, 0.8268, 0.9376], ["O", 0.7607, 0.4125, 0.5249], ["O", 0.8967, 0.9104, 0.9943], ["O", 0.1467, 0.0073, 0.0063], ["O", 0.6216, 0.2002, 0.0785], ["Zr", 0.7475, 0.5628, 0.1084], ["Zr", 0.5694, 0.3513, 0.1782], ["O", 0.0258, 0.2433, 0.0095], ["Zr", 0.114, 0.9189, 0.4807], ["O", 0.9312, 0.4935, 0.0797], ["O", 0.9596, 0.0535, 0.1601], ["Zr", 0.3659, 0.71, 0.5127], ["O", 0.1649, 0.5019, 0.2308], ["O", 0.7408, 0.4008, 0.2312], ["O", 0.2124, 0.6145, 0.4515], ["O", 0.1638, 0.0991, 0.4388], ["O", 0.1971, 0.1534, 0.2194], ["Zr", 0.7598, 0.0159, 0.4324], ["O", 0.0032, 0.3867, 0.5015], ["O", 0.602, 0.8525, 0.7993], ["O", 0.0092, 0.7643, 0.4986], ["O", 0.0724, 0.5632, 0.657], ["O", 0.8404, 0.1877, 0.3792], ["Zr", 0.3187, 0.194, 0.3736], ["O", 0.5128, 0.8186, 0.5707], ["Zr", 0.4814, 0.9669, 0.878], ["Zr", 0.231, 0.5598, 0.7841], ["O", 0.8228, 0.8083, 0.7618], ["O", 0.0559, 0.0999, 0.8128], ["O", 0.3573, 0.5758, 0.916], ["O", 0.104, 0.89, 0.6722], ["O", 0.2444, 0.3032, 0.0303], ["O", 0.1081, 0.7046, 0.8392], ["O", 0.3283, 0.8758, 0.8892], ["Nb", 0.2525, 0.1308, 0.0603], ["Zr", 0.1279, 0.2804, 0.8496], ["O", 0.3454, 0.6249, 0.6669], ["O", 0.3996, 0.046, 0.0514], ["Zr", 0.9852, 0.729, 0.689], ["Nb", 0.5594, 0.576, 0.3372], ["Zr", 0.9454, 0.0845, 0.9592], ["O", 0.3792, 0.1734, 0.5462], ["Zr", 0.2067, 0.9749, 0.8045], ["O", 0.0747, 0.7371, 0.0756], ["O", 0.5232, 0.4132, 0.353], ["O", 0.2626, 0.3685, 0.7488], ["Zr", 0.5437, 0.058, 0.1771], ["O", 0.6101, 0.9425, 0.0225], ["O", 0.4347, 0.0336, 0.3491], ["Zr", 0.4558, 0.9951, 0.5321], ["O", 0.6363, 0.6742, 0.9897], ["O", 0.8921, 0.8084, 0.2573], ["O", 0.6815, 0.0036, 0.2745], ["O", 0.0115, 0.3112, 0.268], ["O", 0.5349, 0.1464, 0.8272], ["Nb", 0.9984, 0.619, 0.9597], ["O", 0.7503, 0.8335, 0.4902], ["O", 0.2765, 0.1518, 0.8577], ["Zr", 0.0182, 0.1264, 0.3162], ["O", 0.8482, 0.694, 0.0253], ["O", 0.6053, 0.5977, 0.7442], ["O", 0.4324, 0.6814, 0.3411], ["O", 0.2426, 0.3564, 0.4132], ["O", 0.1119, 0.4772, 0.9342], ["O", 0.6274, 0.0536, 0.5459], ["O", 0.5061, 0.3499, 0.5997]]}, "structure_after_r2scan": {"lattice_angstrom": [[10.985, -0.043, 0.155], [-0.043, 11.188, 0.017], [0.155, 0.017, 10.831]], "sites_fractional": [["O", 0.2917, 0.873, 0.4925], ["Nb", 0.0056, 0.878, 0.1551], ["O", 0.6606, 0.4211, 0.0005], ["O", 0.1103, 0.9226, 0.2808], ["O", 0.7925, 0.1443, 0.8829], ["O", 0.9486, 0.0045, 0.4512], ["O", 0.9523, 0.5445, 0.3553], ["O", 0.9091, 0.588, 0.8236], ["Zr", 0.9163, 0.4533, 0.6585], ["Zr", 0.4059, 0.2501, 0.7219], ["Zr", 0.5262, 0.545, 0.9183], ["Zr", 0.8645, 0.6947, 0.4079], ["O", 0.5994, 0.5915, 0.5146], ["O", 0.988, 0.33, 0.7551], ["O", 0.8333, 0.6346, 0.596], ["Zr", 0.8588, 0.3637, 0.374], ["Zr", 0.0852, 0.3911, 0.1093], ["Nb", 0.1315, 0.4788, 0.3967], ["O", 0.547, 0.5328, 0.153], ["O", 0.7434, 0.3809, 0.7514], ["O", 0.3734, 0.9939, 0.708], ["O", 0.7217, 0.6371, 0.2809], ["O", 0.5163, 0.3824, 0.8167], ["Nb", 0.6246, 0.4525, 0.6431], ["O", 0.4438, 0.2249, 0.2275], ["Zr", 0.6704, 0.7529, 0.6459], ["Zr", 0.6638, 0.2626, 0.8909], ["Zr", 0.7357, 0.8267, 0.9387], ["O", 0.7624, 0.4161, 0.5268], ["O", 0.894, 0.9146, 0.9954], ["O", 0.1422, 0.0123, 0.0091], ["O", 0.6252, 0.201, 0.0778], ["Zr", 0.749, 0.5617, 0.1062], ["Zr", 0.5728, 0.3504, 0.1795], ["O", 0.0168, 0.2479, 0.0062], ["Zr", 0.1126, 0.9208, 0.4822], ["O", 0.9312, 0.4971, 0.083], ["O", 0.9547, 0.0571, 0.1633], ["Zr", 0.3619, 0.7115, 0.5082], ["O", 0.1702, 0.4948, 0.2271], ["O", 0.7408, 0.4009, 0.2348], ["O", 0.2143, 0.6095, 0.4484], ["O", 0.1648, 0.0988, 0.4435], ["O", 0.1999, 0.1564, 0.2201], ["Zr", 0.7615, 0.011, 0.4318], ["O", 0.002, 0.383, 0.5023], ["O", 0.6007, 0.8519, 0.7989], ["O", 0.0106, 0.7656, 0.4963], ["O", 0.0725, 0.5628, 0.6537], ["O", 0.8398, 0.186, 0.3828], ["Zr", 0.3197, 0.1938, 0.3785], ["O", 0.5121, 0.8149, 0.5641], ["Zr", 0.4795, 0.9673, 0.8762], ["Zr", 0.2296, 0.5573, 0.783], ["O", 0.8225, 0.8051, 0.7629], ["O", 0.0545, 0.0993, 0.8122], ["O", 0.3552, 0.5703, 0.9161], ["O", 0.1019, 0.8882, 0.6751], ["O", 0.2387, 0.301, 0.0223], ["O", 0.1117, 0.7039, 0.8368], ["O", 0.3251, 0.8815, 0.9036], ["Nb", 0.2525, 0.1326, 0.057], ["Zr", 0.1249, 0.2752, 0.8438], ["O", 0.346, 0.6273, 0.6654], ["O", 0.4022, 0.057, 0.0484], ["Zr", 0.9854, 0.7274, 0.6886], ["Nb", 0.5618, 0.5729, 0.3383], ["Zr", 0.9395, 0.0885, 0.9612], ["O", 0.3819, 0.1689, 0.5526], ["Zr", 0.2063, 0.9711, 0.8067], ["O", 0.0748, 0.7457, 0.0734], ["O", 0.5176, 0.4149, 0.3535], ["O", 0.2626, 0.3696, 0.7468], ["Zr", 0.5451, 0.0587, 0.1775], ["O", 0.6069, 0.943, 0.0226], ["O", 0.4336, 0.0332, 0.348], ["Zr", 0.4549, 0.9896, 0.5318], ["O", 0.6395, 0.6731, 0.9869], ["O", 0.8931, 0.8136, 0.2623], ["O", 0.6831, 0.0064, 0.2729], ["O", 0.0125, 0.309, 0.2675], ["O", 0.5308, 0.1501, 0.8232], ["Nb", 0.0007, 0.6237, 0.9632], ["O", 0.7523, 0.8298, 0.4895], ["O", 0.276, 0.1491, 0.85], ["Zr", 0.0201, 0.1267, 0.3189], ["O", 0.8501, 0.6982, 0.031], ["O", 0.6039, 0.5974, 0.7484], ["O", 0.4378, 0.6788, 0.3386], ["O", 0.2417, 0.3525, 0.4162], ["O", 0.1114, 0.4816, 0.9344], ["O", 0.6268, 0.0461, 0.548], ["O", 0.5072, 0.3539, 0.5914]]}, "run_times": ["r²SCAN and HSE06 on the channel's crystal in our DFT code (8 atoms): 8 s on 16 vCPUs (Intel Xeon).", "melt, quench and vibrations of the glass with PET-MAD, 6 runs (93 atoms): 754 to 887 s each on 4 vCPUs (Intel Xeon).", "r²SCAN relaxation of the glass in our DFT code, 6 runs (93 atoms): 118 to 529 s each on 16 vCPUs (AMD EPYC, Intel Xeon).", "levels of the glass in our DFT code, once with HSE06 and twice with dielectric-dependent PBE0, 6 runs (93 atoms): 171 to 803 s each on 16 vCPUs (AMD EPYC, Intel Xeon).", "melt and quench of the insulator on the channel with PET-MAD, 10 runs (273 atoms): 544 to 1,616 s each on 16 vCPUs (AMD EPYC, Intel Xeon).", "r²SCAN relaxation of the stack in our DFT code, 10 runs (369 atoms): 188 to 646 s each on 16 vCPUs (AMD EPYC, Intel Xeon)."]}